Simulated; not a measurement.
{"formula": "C12H6Li2O4", "space_group": "P2_1/c", "property": "surface energy and band edges", "of": {"face": "(1 0 2)", "termination": "2 H, with O at 0.22 Å beneath it as cut"}, "method": {"name": "r²SCAN+rVV10 on a slab, with HSE06 for the band edges that are marked so", "program": "dft", "known_error": "In our tests on ten faces, ionisation energies were on average 0.4 eV off in HSE06 and 0.8 in r²SCAN, and up to 1.1 and 1.7 too low (MgO), and seven faces' affinities 0.3 and 0.4 eV off on average, and up to 0.9 and 1.2; the surface energy is untested."}, "notes": ["The cut breaks 3.2 Li–O (1.98 Å) bonds per nm², for the two new faces together.", "The slab is bare and stoichiometric. A learned potential (PET-OMat) chose its cut and starting positions, from which r²SCAN+rVV10 relaxed it, with its middle held. A reconstruction may have been missed.", "The remaining notes are on the crystal's structure and ground state.", "The gap in r²SCAN+rVV10 is typically 20 to 30% too narrow, by our tests."], "caution": "The crystal's structure or ground state is in some doubt; see the notes after the results.", "structure": {"cell": {"a": 10.192, "b": 5.347, "c": 8.355, "beta": 100.76}, "sites": [["Li", "4e", 0.014, 0.1144, 0.147], ["H", "4e", 0.2732, 0.1774, 0.208], ["H", "4e", 0.2979, 0.6449, 0.4416], ["H", "4e", 0.497, 0.0545, 0.1673], ["C", "4e", 0.1401, 0.611, 0.1127], ["C", "4e", 0.2713, 0.5258, 0.0759], ["C", "4e", 0.3281, 0.2032, 0.6391], ["C", "4e", 0.3415, 0.6792, 0.9892], ["C", "4e", 0.4533, 0.2288, 0.1177], ["C", "4e", 0.4711, 0.6146, 0.9668], ["O", "4e", 0.0776, 0.0351, 0.6913], ["O", "4e", 0.1005, 0.6716, 0.5683]], "relaxed_in": "r²SCAN+rVV10", "starting_structure": "a measured one from the Crystallography Open Database", "slab": {"atoms": 240, "thickness_A": 17.9, "surface_cell": {"a": 5.35, "b": 23.43, "gamma": 90.0}}}, "values": {"surface_energy_J_per_m2": 0.19, "ionisation_energy_eV": 5.9, "electron_affinity_eV": 3.27, "ionisation_energy_hse06_eV": 6.22, "electron_affinity_hse06_eV": 2.96, "gap_at_face_eV": 2.64, "tensile_surface_stress_averaged_over_directions_N_per_m": 0.0, "outer_atoms_move_out_from_slab_middle_A": {"H": {"least": 0.1, "greatest": 0.29}}}, "ground_state": {"method": "r²SCAN+rVV10", "program": "dft", "energy_above_hull_meV_per_atom": 140, "magnetic_order": "none"}, "notes_on_the_results": {"notes": ["The remaining notes are on the crystal's structure and ground state.", "Its volume ends 5% smaller than in the measured structure from which it began."]}, "run_times": {"this_property": ["The learned potential PET-OMat, first guess at the structure, which DFT may not use (48 atoms): 19 s on 4 vCPUs (Intel Xeon).", "The learned potential PET-OMat, screening and relaxations of candidate slabs, 5 runs: from 8 s (at most 128 atoms) to 12 min (at most 200 atoms, 9 faces) on 16 vCPUs, summing to 29 min.", "r²SCAN+rVV10 relaxation in a fixed cell, 6 runs (cell with vacuum): from 16 s (96 atoms, 6 k-points, 8 steps) to 5.9 min (240 atoms, 4 k-points, 16 steps) on 16 vCPUs, summing to 12 min.", "r²SCAN+rVV10 single point, 12 runs: from 4 s (48 atoms, 28 k-points) to 64 s (144 atoms, 8 k-points, cell with vacuum) on 16 vCPUs, summing to 6.1 min.", "r²SCAN+rVV10 single point with band energies, 5 runs: from 3 s (48 atoms, 18 k-points, bands at 1 k-point) to 3.5 min (240 atoms, 6 k-points, bands at 14 k-points, cell with vacuum) on 16 vCPUs, summing to 8.2 min.", "HSE06 single point with band energies (48 atoms, 30 k-points, bands at 3 k-points): 18 s on 16 vCPUs (AMD EPYC).", "HSE06 single point, 3 runs (cell with vacuum): from 2.2 min (96 atoms, 6 k-points) to 4.9 min (144 atoms, 3 k-points) on 16 vCPUs (Intel Xeon), summing to 11 min.", "Together these used 18 vCPU-hours.", "These runs were for 3 cuts of its faces together."]}}